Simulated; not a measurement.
{"material": "amorphous Si₅₀B₂₅K₂₅ oxide", "nominal_atomic_percent": {"B": 10.0, "K": 10.0, "O": 60.0, "Si": 20.0}, "how_its_cells_were_made": "The learned potential PET-MAD-S 1.6 cooled 6 melts of about 100 atoms (starting temperature 3900 to 4500 K) at 110 to 120 K/ps, with its pressure corrected to DFT's, to 45% of their starting temperature, and then to 300 K in a few ps. VASP, in r²SCAN+rVV10 without spin, then relaxed each glass's atoms and volume at 0 K. Springs kept the hot anions from pairing. So fast a quench leaves more disorder than a real glass has, and the composition may really crystallise or unmix.", "caution": "Some of these results are doubtful; see the notes after them.", "cell": "Number 5 of 6. One cell's values scatter about the glass's.", "atoms_in_the_cell": {"B": 10, "K": 10, "O": 60, "Si": 20}, "structure": {"method": "A learned potential's quench, last relaxed in r²SCAN+rVV10 by our DFT code.", "cubic_cell_side_angstrom": 11.613, "positions_angstrom": {"B": [[10.2, 2.34, 3.13], [3.89, 6.09, 9.36], [7.98, 3.38, 2.4], [2.37, 5.54, 11.02], [4.17, 7.27, 7.19], [9.24, 10.7, 1.47], [0.18, 4.86, 10.15], [3.4, 0.22, 6.63], [0.7, 6.65, 7.15], [0.73, 7.71, 2.41]], "K": [[6.45, 6.31, 1.22], [2.48, 5.83, 4.49], [2.86, 8.92, 0.72], [11.22, 7.83, 10.32], [2.33, 9.41, 8.23], [7.9, 0.77, 10.69], [10.52, 5.34, 1.45], [3.98, 9.31, 4.07], [0.52, 9.27, 5.29], [2.24, 3.48, 7.64]], "O": [[7.12, 8.69, 6.04], [1.74, 8.09, 3.21], [0.32, 7.78, 7.58], [6.63, 6.35, 4.85], [3.56, 6.2, 10.71], [0.99, 9.92, 10.35], [10.22, 2.44, 4.5], [5.25, 0.4, 10.1], [7.76, 4.73, 3.04], [7.04, 10.02, 3.77], [2.64, 10.97, 5.89], [3.63, 7.1, 8.51], [3.02, 11.5, 10.75], [9.37, 4.18, 7.89], [8.15, 11.08, 5.95], [3.88, 0.31, 1.36], [9.4, 3.07, 2.34], [0.8, 0.95, 9.8], [3.18, 1.49, 6.17], [4.92, 2.4, 8.4], [5.7, 1.63, 0.46], [6.49, 1.48, 5.54], [6.29, 3.6, 10.36], [6.73, 4.23, 7.89], [0.39, 0.46, 5.45], [10.96, 7.65, 3.14], [4.83, 1.49, 3.57], [2.47, 0.5, 3.57], [1.35, 5.69, 10.15], [0.54, 3.57, 9.65], [11.04, 2.25, 0.04], [7.92, 10.4, 1.29], [10.05, 2.01, 9.23], [4.89, 4.1, 0.93], [9.77, 0.13, 0.76], [10.07, 10.01, 2.31], [10.63, 5.25, 10.53], [6.71, 0.47, 7.96], [4.17, 11.51, 7.7], [8.7, 1.77, 7.01], [0.86, 0.15, 0.69], [9.36, 9.1, 4.66], [3.44, 2.37, 11.18], [5.74, 3.84, 4.51], [0.69, 7.33, 1.14], [1.08, 5.55, 6.67], [7.5, 3.53, 1.02], [7.32, 2.31, 3.14], [1.34, 2.54, 4.89], [5.74, 8.75, 1.77], [2.32, 4.65, 0.46], [4.39, 4.88, 8.92], [8.03, 6.42, 7.12], [8.3, 8.11, 2.46], [2.97, 2.71, 2.14], [11.14, 1.48, 2.58], [3.48, 7.73, 6.18], [11.2, 2.54, 6.92], [5.53, 6.97, 7.22], [8.06, 4.3, 5.64]], "Si": [[8.07, 4.79, 7.18], [1.41, 11.37, 10.78], [5.23, 0.8, 8.56], [7.92, 9.74, 5.1], [7.06, 4.82, 4.47], [7.5, 0.81, 6.58], [6.09, 2.26, 4.16], [4.23, 0.87, 11.4], [9.83, 2.64, 7.76], [7.11, 9.3, 2.27], [11.44, 2.21, 10.09], [1.99, 0.9, 5.09], [5.59, 3.79, 8.92], [6.11, 3.17, 0.33], [9.72, 8.62, 3.12], [3.54, 1.24, 2.62], [6.82, 7.13, 6.29], [11.15, 0.98, 1.05], [3.38, 3.46, 0.76], [11.5, 2.03, 5.4]]}}, "density": {"method": "The volume that VASP's r²SCAN+rVV10 gave after the learned potential's quench.", "known_error": "It was 4% from the measured density (root mean square) in 45 oxide glasses and dense films.", "g_per_cm3": 2.14}, "thermal_conductivity": {"method": "Calculated by the harmonic theory of Allen and Feldman, in r²SCAN+rVV10 without spin, by our plane-wave PAW DFT code. That relaxed the cell's atoms again at its volume, to 0.003 eV/Å, and found its force constants by perturbation theory, at 500 eV and Γ. They were interpolated to 4×4×4 wavevectors, with the long-ranged forces of the Born charges. A mode's diffusivity sums its couplings to the others by the heat flux, and we gave that sum's delta function a Gaussian's standard deviation of 1.5 meV, which is four spacings of the lower half of the modes. The modes have Bose–Einstein statistics, and the structure is frozen at every temperature. Anharmonicity, the long free paths of sound waves, any electrons' heat and a film's interfaces are left out.", "known_error": "It usually reads low, and it failed its check on films. For about 55 bulk oxide glasses at room temperature, it gave a median 0.8 of the measured value, and 0.65 to 1.1 for eight in ten. About a quarter of those were measured as diffusivities, which we multiplied by our own heat capacities. For 19 oxide and nitride films the median was 0.8 too, but that range was 0.5 to 1.6, and it predicted the changes between one laboratory's films no better than assuming none. In–Zn and In–Ga–Zn oxides read 0.45 to 0.75, and no oxide of Hf or Zr could be checked. Other temperatures are nearly unchecked, and the cold values can be much lower still, as Si₃N₄'s was at 100 K.", "at_300_k_w_per_m_k": 0.591, "along_x_y_and_z_at_300_k_w_per_m_k": [0.578, 0.474, 0.722], "by_temperature_w_per_m_k": {"100 K": 0.333, "150 K": 0.433, "200 K": 0.502, "250 K": 0.552, "300 K": 0.591, "400 K": 0.646, "500 K": 0.682, "600 K": 0.705}}, "dielectric_response": {"method": "Perturbation theory in r²SCAN+rVV10 by our DFT code, on a shifted 2×2×2 mesh, with the ions' part from the harmonic modes at Γ. One soft mode can dominate that part in a cell.", "known_error": "These weren't themselves checked against measurements. In 356 oxide cells both constants were a median 2% above those of a method in VASP, whose static constant erred by about 25% against measured oxides. That one was 1.6 to 1.8 times too high for five of nine films with much La or Zr, and only 0.4 to 0.6 of the four highest measured constants, those of Nb₂O₅, SrTa₂O₆, LaLuO₃ and a bismuth borate.", "electronic_dielectric_constant": 2.12, "static_dielectric_constant": 4.96, "mean_born_charges_e": {"B": 1.97, "K": 1.17, "O": -1.54, "Si": 3.06}}, "notes_on_the_results": {"caution": ["In this cell, as last relaxed in r²SCAN+rVV10 by our DFT code, boron has only two neighbours within 2 Å at 1 of 10 sites. The learned potential's fast quench often leaves such atoms, which a real glass needn't have. In r²SCAN+rVV10, cells with them typically have a harmonic mode at 1,800 to 2,100 cm⁻¹, which cells without them lack."]}, "run_times": ["r²SCAN+rVV10 relaxation, perturbation theory with a field and Allen–Feldman sums in our DFT code (100 atoms): 464 s on 16 vCPUs (AMD EPYC)."]}